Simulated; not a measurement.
{"formula": "Y2ZnSe", "space_group": "R-3m", "property": "relaxed structure and formation energy", "method": {"name": "r²SCAN", "program": "dft", "known_error": "On compounds other than oxides and halides in our tests, it missed measured formation enthalpies by 0.06 eV per atom and volumes by 1.6% on average. Its competing phases and elements may have used any of our builds. Put on one zero, their energies agreed within 0.13 meV per atom in nine of ten, but about one magnetic run in fifty ended in another state."}, "notes": ["A learned potential took the relaxation's first steps, and DFT finished it. No distortion of lower symmetry was looked for, except any that an order of spins or orbitals brings, so the crystal may be unstable against one.", "The hull is built from a list of measured and predicted phases of these elements, in the same method. Most of those were relaxed by a learned potential and then loosely by DFT, which in a few left the potential's cell as it was.", "In our tests the cohesive energies of 22 transition metals missed by 0.4 eV per atom on average, and a compound carries its elements' errors in proportion.", "The states at the Fermi level are averaged over about 0.1 eV.", "The formation energy is relative to hcp Y (ferromagnetic in r²SCAN, unlike the real metal; the moments lower that metal by about 40 meV per Y atom), hcp Zn and trigonal Se."], "structure": {"cell": {"a": 3.944, "c": 21.923}, "sites": [["Y", "6c", 0, 0, 0.248], ["Zn", "3a", 0, 0, 0], ["Se", "3b", 0, 0, 0.5]], "relaxed_in": "r²SCAN", "before_relaxation": {"source": "a calculated one from the Alexandria database", "space_group": "R-3m", "cell": {"a": 3.964, "c": 21.877}, "sites": [["Y", "6c", 0, 0, 0.247], ["Zn", "3a", 0, 0, 0], ["Se", "3b", 0, 0, 0.5]]}}, "values": {"formation_energy_eV_per_atom": -1.172, "energy_above_hull_meV_per_atom": 58, "cohesive_energy_eV_per_atom": 4.23, "band_gap_eV": 0.0, "states_at_fermi_level_per_eV_per_atom": 0.51, "unenhanced_sommerfeld_coefficient_mJ_per_K2_per_mol_of_atoms": 1.21, "density_g_per_cm3": 5.43, "volume_Å3_per_atom": 24.61, "magnetic_order": "none", "dimensions_of_bonding": 3, "is_polar": false, "nearest_neighbours_Å": {"Y–Se": 2.89, "Y–Zn": 2.95}, "neighbours": {"Y": "3 Se at 2.89 Å and 3 Zn at 2.95 Å", "Zn": "6 Y at 2.95 Å [octahedron, angles 84 to 96°]", "Se": "6 Y at 2.89 Å [SeY₆ octahedron, angles 86 to 94°]"}, "shortest_distances_of_other_pairs_Å": {"Y–Y": 3.94, "Zn–Zn": 3.94}, "lowest_mixture_of_other_formulas": [{"formula": "Y6ZnSe5", "space_group": "C2/m", "share_of_atoms": 0.6, "formation_energy_eV_per_atom": -1.788, "structure_is_from": "Alexandria"}, {"formula": "YZn", "space_group": "Pm-3m", "share_of_atoms": 0.4, "formation_energy_eV_per_atom": -0.385, "structure_is_from": "the Materials Project"}], "energy_above_that_mixture_meV_per_atom": 55}, "notes_on_the_results": {"notes": ["Through its 3 Se, Y shares edges with 3 Y, and corners with 9 Y (Y–Se–Y 86 to 180°). That count leaves out Zn.", "The crystal lies 58 meV per atom above another structure of this formula, one from Alexandria in space group Cmcm. That structure has a formation energy of −1.229 eV per atom and 23.8 Å³ per atom, and is listed with 8 atoms in its primitive cell. On its own mesh of k-points, that structure's gap is zero in r²SCAN (a full calculation may find another magnetic order, and a gap that differs by about 1 eV).", "No lower state came from starting with parallel spins. The first, coarse run had moments, which died in the relaxation."]}, "run_times": {"relaxation_and_ground_state": ["The learned potential PET-MAD, first guess at the structure, which DFT may not use (4 atoms): 13 s on 4 vCPUs (Intel Xeon).", "r²SCAN single point, 4 runs (4 atoms): from 6 s (392 k-points, light settings) to 10 s (392 k-points, spin-polarised, light settings) on 4 vCPUs, summing to 32 s.", "r²SCAN relaxation, 2 runs (4 atoms, 400 k-points, spin-polarised, 4 steps): 17 to 21 s each on 4 vCPUs (AMD EPYC).", "r²SCAN relaxation (4 atoms, 2,646 k-points, 4 steps): 12 s on 16 vCPUs (AMD EPYC).", "r²SCAN single point with band energies (4 atoms, 500 k-points, bands at 276 k-points): 15 s on 4 vCPUs (AMD EPYC).", "Together these used 9.7 vCPU-minutes."]}}